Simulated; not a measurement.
{"formula": "Ho4NiGa12", "space_group": "Im-3m", "property": "surface energy and work function", "of": {"face": "(1 0 0)", "terminations": ["Ga, with Ho4Ga2 at 0.32 Å beneath it as cut", "NiGa8, with Ga at 1.80 Å beneath it as cut"]}, "method": {"name": "r²SCAN on a slab", "program": "our DFT code", "known_error": "In our r²SCAN tests, work functions were 0.2 eV too low on average and up to 0.7 (37 faces of 16 crystals), and five elements' mean surface energies within 21% of measurement; compounds' are untested."}, "notes": ["The slab has no spin, so any moment that Ni would take up at the face is left out.", "The surface stress is rough: in our test on one face of a metal, it went from 0.8 to 1.9 N/m with the mesh and the thickness.", "The cut breaks 22.3 Ho–Ga (3.00 to 3.01 Å), 16.7 Ga–Ga (2.78 to 3.00 Å) and 1.4 Ni–Ga (2.44 Å) bonds per nm², for the two new faces together.", "The slab's two sides differ, so its energy and stress are their means, and any pair of numbers is in the order of the terminations.", "The slab is bare and stoichiometric. A learned potential (PET-OMat) chose its cut and starting positions, from which r²SCAN relaxed it, with its middle held. A reconstruction may have been missed, and no other thickness was tried.", "The remaining notes are on the crystal's structure and ground state.", "Ho is calculated as trivalent, with its 4f electrons held in the core, so their moment and levels are left out. Its PAW file is pslibrary's, regenerated with an added f projector that was set by agreement with VASP."], "structure": {"cell": {"a": 8.475}, "sites": [["Ho", "8c", 0.25, 0.25, 0.25], ["Ni", "2a", 0, 0, 0], ["Ga", "12d", 0.25, 0, 0.5], ["Ga", "12e", 0.2878, 0, 0]], "relaxed_in": "r²SCAN", "starting_structure": "a calculated one from the Materials Project", "slab": {"atoms": 51, "thickness_A": 12.7, "surface_cell": {"a": 8.47, "b": 8.47, "gamma": 90.0}}}, "values": {"mean_surface_energy_J_per_m2": 1.18, "work_function_eV": [3.45, 4.07], "mean_tensile_surface_stress_averaged_over_directions_N_per_m": 1.2, "outer_atoms_move_out_from_slab_middle_A": [{"Ga": 0.01}, {"Ni": -0.3, "Ga": {"least": -0.06, "greatest": 0.21}}]}, "ground_state": {"method": "r²SCAN", "program": "our DFT code", "energy_above_hull_meV_per_atom": 4, "magnetic_order_without_4f_moments": "none"}, "notes_on_the_results": {"notes": ["Another cut of this face gives 1.25 J/m², as the mean of its two sides."]}, "run_times": {"this_property": ["The learned potential PET-OMat, first guess at the structure, which DFT may not use (17 atoms): 8 s on 4 vCPUs (Intel Xeon).", "The learned potential PET-OMat, screening and relaxations of candidate slabs, 3 runs (at most 112 atoms): from 48 s (1 face) to 3.0 min (8 faces) on 16 vCPUs, summing to 4.7 min.", "Our DFT code, r²SCAN relaxation in a fixed cell, 5 runs (cell with vacuum): from 85 s (34 atoms, 25 k-points, 5 steps) to 13 min (102 atoms, 15 k-points, 7 steps) on 16 vCPUs (Intel Xeon), summing to 22 min.", "Our DFT code, r²SCAN single point, 10 runs: from 42 s (17 atoms, 704 k-points) to 14 min (102 atoms, 28 k-points, cell with vacuum) on 16 vCPUs (Intel Xeon), summing to 32 min.", "Together these used 16 vCPU-hours.", "These runs were for 5 cuts of its faces together."]}}